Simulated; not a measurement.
{"formula": "BiMnIrO6", "space_group": "P4_2nm", "property": "phonon spectrum", "method": {"name": "harmonic phonons by finite displacements in r²SCAN+U", "program": "The DFT code for the forces and phonopy 4.13 for the interpolation, with our own scripts for the force constants and sums", "known_error": "In our tests on crystals that r²SCAN makes magnetic metals, the highest optical frequency at Γ, without any longitudinal shift, was typically 4% from the measured one and at worst 19% (12 crystals), but it gave a stable ferromagnet (hcp Co) a large imaginary mode in two programs."}, "notes": ["The force constants are from frozen waves at 6 distinct wavevectors, on a superlattice that is at least 9 Å across. The softest waves were calculated again with more k-points.", "The electrons are smeared by 0.15 eV, which weakens any anomaly that comes from the Fermi surface.", "The sums over the modes are given whether or not the crystal survives to each temperature, and leave out anharmonicity, thermal expansion, the electrons' part and the spins' part.", "The k-points can move a metal's low modes far: in our tests a denser mesh raised one by half in one metal, and made a large imaginary one real in another.", "An instability that the Fermi surface causes between the calculated wavevectors could be missed, as could a weak one to a uniform strain.", "The Debye temperature is that of a Debye spectrum with the same mean frequency, and can lie far from the usual one, which rests on the sound waves.", "The vibrations are calculated without spin–orbit coupling, which can shift them with such heavy atoms.", "The remaining notes are on the crystal's structure and ground state.", "The magnetic orders were compared without spin–orbit coupling, which is strong on Ir, and can change which is lowest.", "r²SCAN+U can choose the wrong magnetic order, or give one to a crystal that really has none."], "caution": "Some of these results are doubtful; see the notes after them.", "structure": {"cell": {"a": 4.683, "c": 9.727}, "sites": [["Bi", "2a", 0, 0, 0], ["Mn", "2a", 0, 0, 0.3312], ["Ir", "2a", 0, 0, 0.6689], ["O", "4c", 0.1789, 0.1789, 0.5032], ["O", "4c", 0.1971, 0.1971, 0.822], ["O", "4c", 0.2092, 0.2092, 0.1742]], "relaxed_in": "r²SCAN+U (U = 1.7 eV on Mn)", "starting_structure": "a calculated one from the Alexandria database"}, "values": {"has_imaginary_modes": false, "highest_frequency_cm-1": 664, "optical_frequencies_at_gamma_cm-1": [53, 53, 89, 111, 111, 126, 141, 141, 167, 169, 203, 207, 207, 219, 219, 235, 260, 262, 262, 268, 268, 282, 286, 291, 291, 326, 340, 344, 344, 396, 426, 430, 434, 434, 466, 478, 478, 488, 495, 522, 522, 542, 542, 549, 564, 574, 574, 619, 632, 650, 663], "frequencies_at_zone_boundary_cm-1": {"Z": [19, 19, 50, 50, 98, 98, 104, 104, 127, 127, 153, 153, 174, 174, 200, 200, 225, 225, 258, 258, 264, 264, 267, 267, 276, 276, 294, 294, 335, 335, 344, 344, 414, 414, 445, 445, 447, 447, 462, 462, 497, 497, 519, 519, 548, 548, 553, 553, 574, 574, 626, 626, 657, 657], "X": [41, 41, 78, 78, 105, 105, 121, 121, 128, 128, 151, 151, 164, 164, 192, 192, 223, 223, 246, 246, 254, 254, 258, 258, 279, 279, 299, 299, 309, 309, 327, 327, 411, 411, 426, 426, 447, 447, 456, 456, 476, 476, 501, 501, 552, 552, 581, 581, 589, 589, 612, 612, 639, 639], "R": [46, 46, 84, 84, 106, 106, 121, 121, 137, 137, 148, 148, 160, 160, 196, 196, 220, 220, 232, 232, 250, 250, 257, 257, 279, 279, 306, 306, 313, 313, 330, 330, 402, 402, 429, 429, 453, 453, 463, 463, 479, 479, 493, 493, 547, 547, 580, 580, 592, 592, 614, 614, 637, 637], "M": [48, 48, 75, 75, 99, 99, 116, 116, 142, 142, 181, 181, 188, 188, 198, 198, 218, 218, 233, 233, 246, 246, 265, 265, 270, 270, 286, 286, 317, 317, 353, 353, 393, 393, 445, 445, 446, 446, 477, 477, 486, 486, 521, 521, 549, 549, 556, 556, 575, 575, 620, 620, 662, 662], "A": [53, 53, 74, 74, 108, 112, 112, 128, 146, 146, 167, 170, 178, 184, 202, 202, 216, 216, 226, 240, 241, 241, 255, 267, 273, 276, 284, 284, 320, 320, 357, 357, 366, 420, 443, 456, 458, 458, 468, 468, 482, 482, 518, 518, 531, 553, 553, 561, 574, 574, 613, 631, 654, 663]}, "dispersion_cm-1": {"(ζ, 0, 0)": {"ζ = 0": [0, 0, 0, 53, 53, 89, 111, 111, 126, 141, 141, 167, 169, 203, 207, 207, 219, 219, 235, 260, 262, 262, 268, 268, 282, 286, 291, 291, 326, 340, 344, 344, 396, 426, 430, 434, 434, 466, 478, 478, 488, 495, 522, 522, 542, 542, 549, 564, 574, 574, 619, 632, 650, 663], "ζ = 1/4*": [31, 45, 63, 78, 81, 105, 108, 118, 124, 132, 136, 164, 175, 180, 200, 204, 222, 224, 233, 249, 260, 265, 266, 270, 273, 278, 286, 294, 318, 330, 339, 344, 396, 425, 425, 433, 443, 461, 469, 470, 486, 491, 492, 501, 542, 546, 548, 550, 592, 606, 620, 624, 644, 652], "ζ = 1/2": [41, 41, 78, 78, 105, 105, 121, 121, 128, 128, 151, 151, 164, 164, 192, 192, 223, 223, 246, 246, 254, 254, 258, 258, 279, 279, 299, 299, 309, 309, 327, 327, 411, 411, 426, 426, 447, 447, 456, 456, 476, 476, 501, 501, 552, 552, 581, 581, 589, 589, 612, 612, 639, 639]}, "(ζ, ζ, 0)": {"ζ = 0": [0, 0, 0, 53, 53, 89, 111, 111, 126, 141, 141, 167, 169, 203, 207, 207, 219, 219, 235, 260, 262, 262, 268, 268, 282, 286, 291, 291, 326, 340, 344, 344, 396, 426, 430, 434, 434, 466, 478, 478, 488, 495, 522, 522, 542, 542, 549, 564, 574, 574, 619, 632, 650, 663], "ζ = 1/4*": [34, 53, 58, 81, 97, 107, 120, 120, 130, 133, 138, 156, 172, 190, 197, 209, 212, 226, 232, 249, 254, 263, 265, 270, 270, 277, 278, 299, 309, 328, 330, 350, 396, 418, 438, 438, 439, 452, 460, 473, 482, 482, 503, 525, 540, 543, 556, 559, 572, 587, 621, 629, 645, 660], "ζ = 1/2": [48, 48, 75, 75, 99, 99, 116, 116, 142, 142, 181, 181, 188, 188, 198, 198, 218, 218, 233, 233, 246, 246, 265, 265, 270, 270, 286, 286, 317, 317, 353, 353, 393, 393, 445, 445, 446, 446, 477, 477, 486, 486, 521, 521, 549, 549, 556, 556, 575, 575, 620, 620, 662, 662]}, "(0, 0, ζ)": {"ζ = 0": [0, 0, 0, 53, 53, 89, 111, 111, 126, 141, 141, 167, 169, 203, 207, 207, 219, 219, 235, 260, 262, 262, 268, 268, 282, 286, 291, 291, 326, 340, 344, 344, 396, 426, 430, 434, 434, 466, 478, 478, 488, 495, 522, 522, 542, 542, 549, 564, 574, 574, 619, 632, 650, 663], "ζ = 1/4*": [12, 12, 52, 52, 52, 100, 107, 107, 125, 147, 147, 155, 162, 194, 203, 203, 223, 223, 245, 260, 260, 266, 267, 267, 279, 281, 292, 292, 329, 339, 344, 344, 402, 423, 434, 439, 439, 459, 472, 472, 491, 498, 520, 520, 545, 545, 550, 560, 574, 574, 622, 630, 652, 661], "ζ = 1/2": [19, 19, 50, 50, 98, 98, 104, 104, 127, 127, 153, 153, 174, 174, 200, 200, 225, 225, 258, 258, 264, 264, 267, 267, 276, 276, 294, 294, 335, 335, 344, 344, 414, 414, 445, 445, 447, 447, 462, 462, 497, 497, 519, 519, 548, 548, 553, 553, 574, 574, 626, 626, 657, 657]}}, "density_of_states": {"bin_width_cm-1": 40, "percent_of_modes": [1, 6, 7, 8, 6, 8, 13, 6, 5, 1, 5, 9, 6, 7, 4, 5, 3]}, "mean_frequency_cm-1": 330, "mean_frequency_by_element_cm-1": {"Bi": 132, "Mn": 241, "Ir": 190, "O": 402}, "debye_temperature_of_the_mean_frequency_K": 634, "widest_gap_cm-1": 9, "branch_groups": [{"branches": 32, "range_cm-1": [0, 357], "kinetic_energy_percent": {"O": 48, "Bi": 18, "Mn": 18, "Ir": 16}}, {"branches": 22, "range_cm-1": [366, 664], "kinetic_energy_percent": {"O": 94}}], "zero_point_energy_meV_per_atom": 61.4, "vibrational_free_energy_meV_per_atom": {"50 K": 61, "100 K": 59, "200 K": 49, "298 K": 31, "600 K": -61, "1000 K": -239}, "vibrational_entropy_J_per_K_mol_atoms": {"50 K": 1.8, "100 K": 5.6, "200 K": 14.0, "298 K": 21.1, "600 K": 36.4, "1000 K": 48.6}, "isochoric_heat_capacity_J_per_K_mol_atoms": {"50 K": 3.3, "100 K": 8.4, "200 K": 15.9, "298 K": 19.7, "600 K": 23.4, "1000 K": 24.4}, "isochoric_specific_heat_at_298_K_J_per_g_K": 0.321, "mean_on_site_force_constant_N_per_m": {"Bi": 303, "Mn": 211, "Ir": 605, "O": 176}, "rms_displacement_along_one_axis_at_298_K_Å": null, "rms_displacement_along_one_axis_at_0_K_Å": null, "rms_displacement_by_axis_at_298_K_Å": null}, "ground_state": {"method": "r²SCAN+U", "program": "dft", "energy_above_hull_meV_per_atom": 97, "magnetic_order": "antiferromagnetic", "kind_of_order_is_decided_in_this_method": false}, "notes_on_the_results": {"notes": ["No mode is imaginary at the wavevectors that were calculated. Between them the interpolation dips to 17i cm⁻¹ in a few modes, which is probably its own error.", "The zone's boundary is listed only where a wave doubles the cell. The softest mode there has 44% of its kinetic energy on Bi, 32% on Ir and 16% on O, and moves the atoms mostly perpendicular to c.", "The displacements are unsettled and may be far off, and the sums at 50 to 200 K are less sure than the rest, since they rest on the longest waves, which the interpolation makes too soft.", "It's calculated as a metal, without LO–TO splitting, so if the real crystal has a gap, the top of each band of modes may be too low.", "The forces are those of its calculated antiferromagnetic order at 0 K.", "The dispersion's lines are in the reciprocal axes of the conventional cell, and run from Γ up to the wave that doubles the primitive cell. A point with * is interpolated, which is least sure for the lowest branches, and can make a real mode imaginary. On a superlattice under 10 Å across, a low mode with * can be off by half or more, as one was in our test of HfVGe. Here the interpolation may well make the lowest modes too soft.", "The remaining notes are on the crystal's structure and ground state.", "The magnetic order is undecided, since the lowest states are too close to rank with confidence.", "The crystal comes out as a metal with its U, which suits insulators: a U favours moments, and an order of charges or orbitals that would open a gap can be missed."]}, "run_times": {"this_property": ["r²SCAN+U single point, 98 runs (spin-polarised): from 45 s (36 atoms, 128 k-points) to 9.6 min (72 atoms, 128 k-points) on 16 vCPUs (AMD EPYC), summing to 6.5 h.", "phonopy, phonon spectrum and thermal properties from given force constants (18 atoms): 2 s on 4 vCPUs (AMD EPYC).", "phonopy, phonon density of states from given force constants (18 atoms): 1 s on 4 vCPUs (AMD EPYC).", "phonopy, phonon dispersion from given force constants (18 atoms): 2 s on 4 vCPUs (AMD EPYC).", "Together these used 104 vCPU-hours."]}}